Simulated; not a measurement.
{"formula": "C5H2N4", "space_group": "Pca2_1", "property": "spin–orbit splittings at the band edges", "method": {"name": "r²SCAN with spin–orbit coupling", "program": "dft", "known_error": "In our tests on 11 semiconductors with no atom heavier than tellurium, r²SCAN's split-off energies were typically 5% under the measured ones (in Carrier and Wei, arXiv:cond-mat/0403409), while its gaps are usually too narrow, and its spin splittings have had only one test against measurement (Sakano et al., arXiv:1205.3005)."}, "notes": ["The bands, and so the gap, were made self-consistent with spin–orbit coupling, with no atom moved.", "The remaining notes are on the crystal's structure and ground state.", "In a crystal of molecules, the gap in r²SCAN+rVV10 was typically 35 to 45% narrower than by G₀W₀ in our tests."], "structure": {"cell": {"a": 13.097, "b": 5.719, "c": 6.873}, "sites": [["C", "4a", 0.0067, 0.0107, -0.0044], ["C", "4a", 0.0768, 0.4102, 0.1723], ["C", "4a", 0.1124, 0.0532, 0], ["C", "4a", 0.1509, 0.2513, 0.0931], ["C", "4a", 0.1745, 0.8849, 0.9091], ["H", "4a", 0.1947, 0.198, 0.5658], ["H", "4a", 0.2336, 0.4604, 0.6807], ["N", "4a", 0.0149, 0.5313, 0.2363], ["N", "4a", 0.0796, 0.0314, 0.4911], ["N", "4a", 0.2214, 0.7428, 0.829], ["N", "4a", 0.2481, 0.3049, 0.1162]], "relaxed_in": "r²SCAN+rVV10", "starting_structure": "a measured one from the Crystallography Open Database"}, "values": {"r²SCAN_gap_without_the_coupling_eV": 2.63, "r²SCAN_gap_with_the_coupling_eV": 2.63, "valence_top_at": "Γ", "conduction_bottom_at": "Γ", "valence_spin_splitting_meV": 0, "valence_spin_splitting_coefficient_α_eV_Å": "under 0.05", "conduction_spin_splitting_meV": 0, "conduction_spin_splitting_coefficient_α_eV_Å": "under 0.05"}, "ground_state": {"method": "r²SCAN+rVV10", "program": "dft", "energy_above_hull_meV_per_atom": 398, "magnetic_order": "none"}, "notes_on_the_results": {"notes": ["Without the coupling, neither edge is a threefold level that lies clear of the other bands, so no split-off energy is given.", "Spins at the valence edge: the band's two branches lie within 1 meV of each other. Near Γ they have no splitting that is linear in k, or one with a coefficient under 0.05 eV Å.", "Spins at the conduction edge: the band's two branches lie within 1 meV of each other. Near Γ they have no splitting that is linear in k, or one with a coefficient under 0.05 eV Å.", "The remaining notes are on the crystal's structure and ground state.", "Its volume ends 6% smaller than in the measured structure from which it began. The calculation leaves out thermal and zero-point expansion."]}, "run_times": {"this_property": ["r²SCAN single point (44 atoms, 16 k-points): 22 s on 4 vCPUs (Intel Xeon).", "r²SCAN single point (44 atoms, 80 k-points): 25 s on 16 vCPUs (Intel Xeon).", "r²SCAN single point with band energies (44 atoms, 16 k-points, bands at 58 k-points): 28 s on 16 vCPUs (Intel Xeon).", "r²SCAN single point with band energies (44 atoms, 16 k-points, bands at 4 k-points): 33 s on 4 vCPUs (Intel Xeon).", "r²SCAN+SOC single point with band energies (44 atoms, 16 k-points, with a search for the band edges over many further k-points): 3.3 min on 16 vCPUs (Intel Xeon).", "Together these used 71 vCPU-minutes."]}}